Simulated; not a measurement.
{"formula": "Rb2Y2PtO6", "space_group": "C2/m", "property": "band gap", "method": {"name": "HSE06, without phonons or spin–orbit coupling, but for the values that name the coupling", "program": "dft", "known_error": "We have no test on such crystals, and in our tests on nine compounds of Pd, Pt or Ir without moments, none an oxide, fluoride or chloride, HSE06 missed the measured gap by 0.3 eV on average, either way."}, "notes": ["If this gap lies between the filled and the empty d levels of Pt, excitations within that shell can absorb light far below it.", "HSE06's band edges were sought on its k-mesh, at points where the ground state's bands lie at or near their edges, and where its own levels pointed to a narrower gap. So a place that symmetry doesn't fix is usually taken from those bands, and is only rough.", "The change that spin–orbit coupling makes to the gap is from HSE06 made self-consistent with it.", "Coordinates of k are in the reciprocal axes of the conventional cell."], "values": {"band_gap_eV": 4.04, "gap_type": "indirect", "valence_top_at": "zone-boundary point k = (0, 1, 0)", "conduction_bottom_at": "near k = (0.27, 0.84, 0.14)", "least_direct_gap_eV": 4.08, "least_direct_gap_at": "zone-boundary point k = (0, 1, 0)", "band_gap_with_spin_orbit_eV": 3.92, "gap_type_with_spin_orbit": "direct, or nearly so", "least_direct_gap_with_spin_orbit_eV": 3.92}, "structure": {"cell": {"a": 5.798, "b": 9.924, "c": 6.816, "beta": 105.21}, "sites": [["Rb", "4g", 0, 0.1639, 0], ["Y", "4h", 0, 0.3349, 0.5], ["Pt", "2c", 0, 0, 0.5], ["O", "4i", 0.2528, 0, 0.3334], ["O", "8j", 0.2047, 0.1557, 0.6651]], "relaxed_in": "r²SCAN", "starting_structure": "a calculated one from the Alexandria database"}, "ground_state": {"method": "r²SCAN", "program": "dft", "energy_above_hull_meV_per_atom": 67, "band_gap_eV": 2.7, "band_gap_with_spin_orbit_eV": 2.56, "magnetic_order": "none"}, "run_times": {"this_property": ["HSE06 single point with band energies, 2 runs (11 atoms): 7 s (3×3×3 k-mesh, bands at 4 k-points) and 12 s (48 k-points, bands at 8 k-points) on 16 vCPUs (Intel Xeon).", "HSE06+SOC single point with band energies (11 atoms, 3×3×3 k-mesh, bands at 4 k-points): 92 s on 16 vCPUs (Intel Xeon).", "Together these used 30 vCPU-minutes."]}}